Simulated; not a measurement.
{"material": "amorphous Co₇₅B₂₅", "nominal_atomic_percent": {"B": 25.0, "Co": 75.0}, "how_its_cells_were_made": "The learned potential PET-OMat-S 1.0 cooled 4 melts of about 100 atoms (starting temperature 2400 to 2700 K) at 67 to 73 K/ps, with its pressure corrected to DFT's, to 45% of their starting temperature, and then to 300 K in a few ps. VASP, in r²SCAN at one k-point, with collinear spin from a ferromagnetic start, then relaxed each glass's atoms and volume at 0 K. So fast a quench leaves more disorder than a real glass has, and the composition may really crystallise or unmix.", "cell": "Number 1 of 4. One cell's values scatter about the glass's.", "atoms_in_the_cell": {"B": 25, "Co": 75}, "structure": {"method": "A learned potential's quench, relaxed in r²SCAN by VASP.", "cubic_cell_side_angstrom": 9.808, "positions_angstrom": {"B": [[0.03, 5.0, 9.64], [3.83, 4.38, 5.09], [6.02, 2.34, 5.21], [2.11, 9.59, 0.71], [2.33, 9.09, 7.5], [5.98, 8.35, 1.84], [2.47, 2.47, 9.18], [3.87, 6.09, 8.99], [5.8, 2.53, 1.84], [9.32, 7.68, 8.02], [5.42, 6.48, 2.19], [8.96, 7.75, 1.95], [3.47, 4.1, 1.86], [1.52, 7.76, 0.46], [3.4, 0.41, 4.67], [7.18, 5.22, 7.61], [2.56, 7.26, 3.72], [0.9, 7.1, 4.47], [8.53, 4.94, 3.68], [1.38, 5.17, 6.94], [1.18, 5.89, 1.04], [9.55, 3.01, 1.84], [8.21, 4.56, 6.34], [6.75, 3.12, 0.35], [8.99, 0.33, 9.56]], "Co": [[5.42, 4.6, 1.34], [6.83, 1.52, 3.45], [1.81, 5.79, 8.96], [2.75, 3.16, 3.45], [1.4, 7.24, 7.25], [9.26, 5.62, 7.76], [7.63, 8.79, 0.38], [3.11, 0.6, 8.91], [0.89, 1.52, 0.12], [0.21, 3.47, 3.72], [6.0, 8.36, 6.52], [6.18, 7.71, 3.88], [3.5, 5.0, 7.26], [6.53, 5.42, 3.71], [9.6, 2.89, 6.11], [4.12, 8.3, 4.7], [5.24, 3.43, 3.61], [1.6, 1.39, 4.73], [4.95, 6.2, 5.45], [1.74, 1.39, 7.12], [5.82, 4.14, 6.16], [0.21, 9.31, 1.32], [5.58, 4.07, 8.59], [9.36, 7.71, 5.98], [0.78, 9.1, 8.73], [3.11, 8.0, 9.23], [0.19, 9.08, 3.82], [4.02, 7.82, 2.42], [9.33, 1.59, 8.01], [7.39, 7.21, 8.51], [2.41, 9.5, 2.92], [3.08, 1.96, 1.3], [9.31, 5.19, 1.85], [4.42, 1.15, 3.05], [7.66, 1.38, 6.11], [5.49, 6.28, 7.74], [3.18, 6.07, 1.15], [1.45, 3.84, 1.04], [9.79, 0.24, 6.1], [7.36, 6.4, 5.87], [3.93, 0.13, 6.68], [5.53, 9.34, 8.67], [8.47, 1.34, 1.52], [1.07, 3.57, 8.24], [4.96, 2.03, 9.68], [8.88, 3.22, 0.01], [4.16, 9.55, 0.99], [7.32, 6.68, 1.7], [5.6, 0.35, 5.03], [7.76, 9.06, 5.08], [5.7, 1.66, 7.3], [2.48, 6.1, 5.37], [8.11, 9.31, 7.69], [7.76, 9.14, 2.77], [8.73, 6.91, 3.74], [1.98, 3.64, 5.77], [7.68, 3.26, 7.77], [1.0, 1.53, 2.48], [1.11, 7.34, 2.36], [4.01, 5.5, 3.36], [7.51, 5.14, 9.69], [7.7, 3.47, 4.74], [9.5, 7.03, 0.11], [3.5, 4.08, 9.61], [9.0, 1.36, 4.08], [1.62, 5.25, 3.25], [3.98, 2.25, 5.32], [3.73, 7.59, 6.95], [6.18, 0.57, 1.39], [7.23, 1.3, 9.16], [1.96, 8.75, 5.42], [7.57, 3.61, 2.26], [0.02, 5.31, 5.33], [5.34, 7.21, 0.21], [3.67, 2.72, 7.57]]}}, "density": {"method": "The volume that VASP's r²SCAN gave after the learned potential's quench.", "known_error": "Against 31 measured amorphous metals it was 3% high on average, and its root-mean-square error in a change was 9%.", "g_per_cm3": 8.26}}